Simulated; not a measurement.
{"formula": "K2Sn2S5", "space_group": "C2/c", "property": "the band gap in LAK, TASK, mTASK or HLE17, semilocal stand-ins for a hybrid", "method": {"name": "a meta-GGA made for gaps, starting from the crystal as relaxed in r²SCAN+rVV10", "program": "VASP 6.6.1", "settings": {"functional": "mTASK"}, "run_in": "mTASK", "in_general": "Each meta-GGA is self-consistent on the ground state's structure and magnetic order, without spin–orbit coupling. In our tests against measured gaps, mean errors for s–p semiconductors and wide-gap insulators were: TASK +0.1 and −0.5 eV, mTASK +0.4 and +0.5, LAK −0.2 and −2.4, HLE17 −0.3 and −1.7, and r²SCAN −0.6 and −2.5. All were low for oxides with empty d shells, and TASK averaged −0.7 in oxides and fluorides. VASP gives the levels, and our own scripts find the band edges. Any check in GPAW calls Libxc through a wrapper of our own for LAK and HLE17, and makes some of its PAW files afresh."}, "structure": {"cell": {"a": 11.04, "b": 7.705, "c": 11.628, "beta": 108.19}, "sites": [["K", "8f", 0.2219, 0.1653, 0.3177], ["Sn", "8f", 0.0934, 0.3419, 0.9416], ["S", "4e", 0, 0.8236, 0.25], ["S", "8f", 0.02, 0.3677, 0.1191], ["S", "8f", 0.1965, 0.0476, 0.0396]], "relaxed_in": "r²SCAN+rVV10", "starting_structure": "a calculated one from the Materials Project"}, "values": {"band_gap_in_mTASK_in_eV": 2.52, "excess_of_the_least_direct_gap_over_the_band_gap_in_mTASK_in_eV": 0.23}, "notes_on_the_results": {"notes": ["Band gap in mTASK, by VASP, on the structure that r²SCAN+rVV10 gave: 2.52 eV, indirect, from the zone-boundary point k = (1, 0, 0) to Γ. The least direct gap is 2.74 eV, at Γ. Here k is in the reciprocal axes of the conventional cell.", "Band gap in r²SCAN+rVV10 itself, by our DFT code in the ground state: 1.88 eV, indirect, from the zone-boundary point k = (1, 0, 0) to Γ."]}, "run_times": {"this_calculation": ["VASP, mTASK ground state and band-edge search (18 atoms, 24 k-points): 7.3 min on 16 vCPUs (Intel Xeon)."]}}